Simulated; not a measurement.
{"formula": "SrAuSi3", "space_group": "I4mm", "property": "relaxed structure and ground state", "method": {"name": "PBE", "program": "dft", "in_general": "The crystal is relaxed with density functional theory in a plane-wave PAW code, using PBE, a GGA functional, with spin. DFT starts from a learned potential's guess (PET-MAD or PET-OMat) where that lies near the starting structure, and from the starting structure too where the guess goes far. A few collinear magnetic orders are tried wherever a moment survives, and the relaxation keeps the starting symmetry unless such an order lowers it. All this is at 0 K, for perfectly ordered crystals, without zero-point energy, spin–orbit coupling, a Hubbard U or long-range dispersion forces."}, "structure": {"cell": {"a": 4.457, "c": 9.943}, "sites": [["Sr", "2a", 0, 0, 0], ["Au", "2a", 0, 0, 0.3666], ["Si", "2a", 0, 0, 0.622], ["Si", "4b", 0, 0.5, 0.2427]], "relaxed_in": "PBE", "starting_structure": "a calculated one from the Materials Project", "before_relaxation": {"space_group": "I4mm", "cell": {"a": 4.428, "c": 9.91}, "sites": [["Sr", "2a", 0, 0, 0], ["Au", "2a", 0, 0, 0.3658], ["Si", "2a", 0, 0, 0.6205], ["Si", "4b", 0, 0.5, 0.2432]]}}, "values": {"volume_Å3_per_atom": 19.75, "density_g_per_cm3": 6.2, "formation_energy_eV_per_atom": -0.37, "band_gap_eV": 0.0, "magnetic_order": "none"}, "notes_on_the_results": {"notes": ["Relaxed SrAuSi₃: space group I4mm, 5 atoms in the primitive cell, 19.75 Å³ per atom, 6.20 g/cm³", "Neighbours: Sr has 12 Si (4 at 3.29, 4 at 3.38 and 4 at 3.39 Å) and 4 Au at 3.42 Å [1 more Si at 3.76 Å]. Au has 5 Si (1 at 2.54 and 4 at 2.55 Å) and 4 Sr at 3.42 Å. Si1 has 4 Si at 2.53 Å, 1 Au at 2.54 Å and 4 Sr at 3.38 Å [1 more Sr at 3.76 Å]. Si2 has 2 Si at 2.53 Å, 2 Au at 2.55 Å and 4 Sr (2 at 3.29 and 2 at 3.39 Å) [4 more Si at 3.15 Å].", "Formation energy: −0.370 eV per atom, from fcc Sr (space group Fm-3m), fcc Au (space group Fm-3m) and Si (space group Fd-3m).", "Magnetism: no moments survive from a start with parallel spins.", "Band gap (PBE): none, so it is a metal. The density of states at the Fermi level, averaged over about 0.1 eV, is 0.28 per eV per atom."]}, "run_times": {"this_calculation": ["PBE single point, 4 runs (5 atoms): from 5 s (5×5×5 k-mesh, spin-polarised) to 7 s (864 k-points) on 4 vCPUs (AMD EPYC), summing to 23 s.", "PBE relaxation, 2 runs (5 atoms): 8 s (400 k-points, 5 steps) and 11 s (864 k-points, 4 steps) on 4 vCPUs (AMD EPYC).", "PBE single point with band energies (5 atoms, 512 k-points, bands at 199 k-points): 12 s on 4 vCPUs (AMD EPYC).", "Together these used 3.6 vCPU-minutes."]}}